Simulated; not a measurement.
{"formula": "Ca3NiP2", "space_group": "Pnma", "property": "plasma frequency and Fermi velocity", "method": {"name": "r²SCAN", "program": "The DFT code and BoltzTraP2 26.3.1", "known_error": "In our tests on 28 metals, its plasma frequencies missed the measured ones by 13% in the median and were mostly too high, most of all in the magnets Fe and FeSn, at 1.7 and 2.6 times the measured."}, "notes": ["BoltzTraP2 interpolated the bands from 200 irreducible k-points. The sums over the Fermi surface are at 300 K, without spin–orbit coupling. The plasma frequency is Drude's, unscreened. All electrons are taken to have one mean free path λ, which isn't calculated. Correlations that make electrons heavier are left out."], "caution": "Some of these results are doubtful; see the notes after them.", "structure": {"cell": {"a": 11.076, "b": 4.086, "c": 11.353}, "sites": [["Ca", "4c", 0.0597, 0.25, 0.1226], ["Ca", "4c", 0.2078, 0.25, 0.8064], ["Ca", "4c", 0.3798, 0.25, 0.0537], ["Ni", "4c", 0.1275, 0.25, 0.3621], ["P", "4c", 0.302, 0.25, 0.4843], ["P", "4c", 0.4685, 0.25, 0.8153]], "relaxed_in": "r²SCAN", "starting_structure": "a calculated one from the Alexandria database"}, "values": {"plasma_frequency_eV": 0.41, "rms_fermi_velocity_1e5_m_per_s": 1.28, "resistivity_times_mean_free_path_1e-16_ohm_m2": 436, "lowest_plasma_frequency_eV": 0.21, "highest_plasma_frequency_eV": 0.63, "resistivity_times_mean_free_path_along_best_axis_1e-16_ohm_m2": 213, "resistivity_times_mean_free_path_along_worst_axis_1e-16_ohm_m2": null}, "ground_state": {"method": "r²SCAN", "program": "dft", "energy_above_hull_meV_per_atom": 34, "magnetic_order": "none"}, "notes_on_the_results": {"notes": ["The plasma frequency is 0.63 eV along b, 0.24 along a and 0.21 along c, with a root mean square of 0.41. On their own k-mesh, these sums have 0.083 states per eV and atom at the Fermi level.", "The resistivity times λ is 213 × 10⁻¹⁶ Ω m² along b, 832 along a and 1000 along c, with a harmonic mean of 436. A product of over 999 isn't given as a value, since it is only rough, and the k-mesh's noise can make it far too low.", "In this method it has few carriers, whose number rests on a slight overlap of the bands, so these figures are only rough.", "The remaining notes are on the crystal's structure and ground state.", "The ground state's bands, in r²SCAN, touch or overlap only slightly, and that functional can close a real gap."]}, "run_times": {"this_property": ["r²SCAN single point with band energies, 5 runs (24 atoms, 90 k-points): from 15 s (bands at 36 k-points) to 56 s (bands at 320 k-points) on 16 vCPUs (AMD EPYC), summing to 3.0 min.", "BoltzTraP2, band interpolation and Boltzmann transport, 3 runs (24 atoms, 10 bands): from 3 s (36 irreducible k-points) to 6 s (200 irreducible k-points) on 4 vCPUs (AMD EPYC), summing to 12 s.", "Together these used 49 vCPU-minutes."]}}